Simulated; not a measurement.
{"material": "PbTiO₃/Ba₀.₅Sr₀.₅TiO₃ on SrTiO₃(001)", "family": "junctions of perovskite oxides", "design": {"substrate": "SrTiO3", "face": "001", "first": "PbTiO3", "second": "Ba0.5Sr0.5TiO3"}, "junction": "PbTiO₃/Ba₀.₅Sr₀.₅TiO₃ on SrTiO₃(001)", "structure": "perovskite", "substrate": "SrTiO₃", "face": "(001)", "method": {"program": "dft", "version": "0.2.0 for most permittivities and relaxations of superlattices", "settings": "PAW at 520 eV. Each layer is relaxed in r²SCAN as a strained bulk crystal. Its band edges are those of a dielectric-dependent hybrid, which is PBE0 with its share of exact exchange set once to the inverse of the layer's electronic permittivity in r²SCAN. r²SCAN adds the shifts from a finer k-mesh and from spin–orbit coupling. The potentials at the atoms of an r²SCAN superlattice line up the two layers, whose middles are held while the interfaces relax, and the barriers are the mean of its two interfaces'."}, "check_against_measurements": {"summary": "The barrier for holes was compared with five measured junctions (Schafranek et al., 2011; Treske et al., 2015; Baniecki et al., 2017; Kim et al., 2019; Hoffmann et al., 2026), which are too few for a verdict. Two of the five are photoemission values that their authors think 0.3 and 0.4 eV too small, and two more junctions were left out since laboratories disagree. Its mean error was 0.58 eV in a value, more than the measured values' mean size of 0.34 eV, and 0.43 eV in a change between two junctions, which beats predicting no change (0.73 eV) only through one of the five. Two barriers calculated as 1.1 eV were measured as 0.16 and 0.30 eV, and one calculated as −0.54 eV as 0.15 eV. HSE06, which hadn't been chosen beforehand, did better on the same five, with 0.37 eV in a value and 0.16 eV in a change. The barrier for electrons did worse than predicting no change, with a mean error of 1.2 eV on six junctions, whose values were derived from valence offsets and gaps, or from tunnelling fits that their authors call underestimates (Kim et al., 2017 and 2019; Cho et al., 2021). Alloys and the gaps are unchecked.", "properties": {"barrier for holes": {"bar": "missed, with too few cases, an error in a change of 0.43 eV, against a bar of 0.35 and 0.73 for predicting no change, and an error in a value of 0.58 eV, against a bar of 0.17", "least_change_taken_as_resolved": "0.75 eV"}}, "failed": {"barrier for electrons": "an error in a change of 0.83 eV, against a bar of 0.13 and 0.27 for predicting no change"}}, "warnings": "An alloy is one small ordered cell, the interfaces are undoped, and the atoms don't vibrate. Whether a layer could be grown, or would relax its strain, separate or take another structure, is untested. Each bulk layer keeps a centre of inversion, so a ferroelectric is calculated unpolarised. The superlattice's free planes can polarise. In five junctions with a titanate, barring their moves in the plane changed the r²SCAN line-up by up to 0.05 eV. Relaxed in the DFT code's r²SCAN, eleven alloys' lattice constants lay from 0.1% below to 0.8% above the interpolated ones, so an alloy's strains can be out by that much. Two B cations in equal amounts are in rock-salt order, whose gap may be far from a random alloy's. The layers share an AO plane at one interface and a BO₂ plane at the other, and the barriers are the mean of the two. Those planes leave no charge even where the cations' valences differ, so any electron gas is left out.", "definitions": "The barrier for electrons is the second layer's conduction edge less the first's, and that for holes is the first's valence edge less the second's. Of the four methods, the last is the result, and the only one that the check against measurements speaks of. The substrate only sets the lattice in the plane. Strain is positive under tension, against a lattice that in an alloy is interpolated linearly between calculated ones.", "barriers_from_the_first_layer_into_the_second_eV": {"r²SCAN": {"electrons": -0.096, "holes": 0.495}, "HSE06": {"electrons": -0.152, "holes": 0.812}, "dielectric-dependent hybrid": {"electrons": -0.011, "holes": 0.881}, "that hybrid with spin–orbit coupling": {"electrons": 0.016, "holes": 0.875}}, "calculated_alignment": "between straddling and staggered, as one barrier is under 0.1 eV", "layers": [{"material": "PbTiO₃", "is_an_ordered_model_of_an_alloy": false, "strains_along_the_cell_vectors_in_the_plane_percent": [-0.72, -0.72], "principal_strains_in_the_plane_percent": [-0.72, -0.72], "strain_along_the_growth_percent": 0.75, "mean_bonds_A": {"Ti–O": 1.966}, "mean_B_O_B_angles_degrees": {"in the plane": 171.3, "across the plane": 179.8}, "electronic_permittivity_r2scan": 7.59, "share_of_exact_exchange": 0.132, "orbitals_of_the_edges_r2scan": {"valence": {"O 2p": 0.729, "Pb 6s": 0.269}, "conduction": {"Ti 3d": 0.999}}, "gap_eV": {"r²SCAN": 1.809, "HSE06": 2.621, "dielectric-dependent hybrid": 2.442, "that hybrid with spin–orbit coupling": 2.41}, "structure_before_relaxing_A": {"symbols": ["O", "O", "O", "O", "O", "O", "O", "O", "O", "O", "O", "O", "Ti", "Ti", "Ti", "Ti", "Pb", "Pb", "Pb", "Pb"], "cell": [[5.524, 0.0, 0.0], [0.0, 5.524, 0.0], [0.0, 0.0, 7.903139]], "positions": [[1.2429, 1.5191, -0.197571], [4.0049, 1.2429, 0.197571], [1.5191, 4.2811, -0.197571], [4.2811, 4.0049, 0.197571], [0.276211, 0.0, 1.975785], [2.485789, 2.762, 1.975785], [1.5191, 1.2429, 4.14914], [4.2811, 1.5191, 3.753999], [1.2429, 4.0049, 4.14914], [4.0049, 4.2811, 3.753999], [-0.276211, 0.0, 5.927354], [3.038211, 2.762, 5.927354], [0.0, 0.0, 0.0], [2.762, 2.762, 0.0], [0.0, 0.0, 3.951569], [2.762, 2.762, 3.951569], [2.762, 0.0, 1.975785], [0.0, 2.762, 1.975785], [2.762, 0.0, 5.927354], [0.0, 2.762, 5.927354]]}, "structure_after_relaxing_A": {"symbols": ["O", "O", "O", "O", "O", "O", "O", "O", "O", "O", "O", "O", "Ti", "Ti", "Ti", "Ti", "Pb", "Pb", "Pb", "Pb"], "cell": [[5.524, 0.0, 0.0], [0.0, 5.524, 0.0], [0.0, -0.000672, 7.927784]], "positions": [[1.275947, 1.485381, 7.925175], [4.037947, 1.275946, 0.002609], [1.486053, 4.247381, 7.925175], [4.248053, 4.037946, 0.002609], [0.004009, -0.000168, 1.981946], [2.757991, 2.761832, 1.981946], [1.486053, 1.27561, 3.966501], [4.248053, 1.485717, 3.961283], [1.275947, 4.03761, 3.966501], [4.037947, 4.247717, 3.961283], [5.519991, -0.000504, 5.945838], [2.766009, 2.761496, 5.945838], [-0.0, -0.0, -0.0], [2.762, 2.762, -0.0], [0.0, -0.000336, 3.963892], [2.762, 2.761664, 3.963892], [2.761705, -0.000168, 1.981946], [0.000295, 2.761832, 1.981946], [2.762295, -0.000504, 5.945838], [-0.000295, 2.761496, 5.945838]]}}, {"material": "Ba₀.₅Sr₀.₅TiO₃", "is_an_ordered_model_of_an_alloy": true, "strains_along_the_cell_vectors_in_the_plane_percent": [-1.11, -1.11], "principal_strains_in_the_plane_percent": [-1.11, -1.11], "strain_along_the_growth_percent": 0.75, "mean_bonds_A": {"Ti–O": 1.965}, "mean_B_O_B_angles_degrees": {"in the plane": 178.3, "across the plane": 180.0}, "electronic_permittivity_r2scan": 5.83, "share_of_exact_exchange": 0.172, "orbitals_of_the_edges_r2scan": {"valence": {"O 2p": 0.999}, "conduction": {"Ti 3d": 1.0}}, "gap_eV": {"r²SCAN": 2.208, "HSE06": 3.28, "dielectric-dependent hybrid": 3.312, "that hybrid with spin–orbit coupling": 3.3}, "structure_before_relaxing_A": {"symbols": ["O", "O", "O", "O", "O", "O", "O", "O", "O", "O", "O", "O", "Ti", "Ti", "Ti", "Ti", "Ba", "Sr", "Ba", "Sr"], "cell": [[5.524, 0.0, 0.0], [0.0, 5.524, 0.0], [0.0, 0.0, 7.953082]], "positions": [[1.2429, 1.5191, -0.198822], [4.0049, 1.2429, 0.198822], [1.5191, 4.2811, -0.198822], [4.2811, 4.0049, 0.198822], [0.276207, 0.0, 1.98827], [2.485793, 2.762, 1.98827], [1.2429, 1.5191, 4.175363], [4.0049, 1.2429, 3.777719], [1.5191, 4.2811, 4.175363], [4.2811, 4.0049, 3.777719], [-0.276207, 0.0, 5.964811], [3.038207, 2.762, 5.964811], [0.0, 0.0, 0.0], [2.762, 2.762, 0.0], [0.0, 0.0, 3.976541], [2.762, 2.762, 3.976541], [2.762, 0.0, 1.98827], [0.0, 2.762, 1.98827], [2.762, 0.0, 5.964811], [0.0, 2.762, 5.964811]]}, "structure_after_relaxing_A": {"symbols": ["O", "O", "O", "O", "O", "O", "O", "O", "O", "O", "O", "O", "Ti", "Ti", "Ti", "Ti", "Ba", "Sr", "Ba", "Sr"], "cell": [[5.524, 0.0, 0.0], [0.0, 5.524, 0.0], [0.0, 0.0, 7.959382]], "positions": [[1.359975, 1.402015, 7.959351], [4.16397, 1.401981, 8.1e-05], [1.36003, 4.122019, 7.959301], [4.164025, 4.121985, 3.1e-05], [-1e-05, -0.000132, 1.989845], [2.761975, 2.762056, 1.989845], [1.359975, 1.402015, 3.979722], [4.16397, 1.401981, 3.97961], [1.36003, 4.122019, 3.979772], [4.164025, 4.121985, 3.97966], [5.52401, 0.000132, 5.969536], [2.762025, 2.761944, 5.969536], [0.0, -0.0, 0.0], [2.762, 2.762, 0.0], [0.0, -0.0, 3.979691], [2.762, 2.762, 3.979691], [2.761997, -3e-05, 1.989845], [3.3e-05, 2.76202, 1.989845], [2.762003, 3e-05, 5.969536], [-3.3e-05, 2.76198, 5.969536]]}}], "superlattice": {"thicknesses_A": {"Ba₀.₅Sr₀.₅TiO₃": 21.9, "PbTiO₃": 25.8}, "atoms_held": [1, 3, 6, 8, 11, 14, 17, 20, 23, 26, 29, 31, 34, 36, 39, 42, 45, 48, 51, 53, 56, 59, 63, 66, 70, 73, 76, 79, 82, 85, 89, 92, 95, 98, 102, 105, 108, 111, 115, 118], "structure_before_relaxing_A": {"symbols": ["O", "O", "O", "O", "O", "O", "O", "O", "O", "O", "O", "O", "O", "O", "O", "O", "O", "O", "O", "O", "O", "O", "O", "O", "O", "O", "O", "O", "O", "O", "O", "O", "O", "Ti", "Ti", "Ti", "Ti", "Ti", "Ti", "Ti", "Ti", "Ti", "Ti", "Ti", "Ba", "Ba", "Ba", "Sr", "Sr", "Sr", "Ba", "Ba", "Sr", "Sr", "Sr", "O", "O", "O", "O", "O", "O", "O", "O", "O", "O", "O", "O", "O", "O", "O", "O", "O", "O", "O", "O", "O", "O", "O", "O", "O", "O", "O", "O", "O", "O", "O", "O", "O", "O", "O", "O", "O", "O", "O", "Ti", "Ti", "Ti", "Ti", "Ti", "Ti", "Ti", "Ti", "Ti", "Ti", "Ti", "Ti", "Ti", "Pb", "Pb", "Pb", "Pb", "Pb", "Pb", "Pb", "Pb", "Pb", "Pb", "Pb", "Pb", "Pb"], "cell": [[5.524, 0.0, 0.0], [0.0, 5.524, 0.0], [0.0, -0.002184, 47.653598]], "positions": [[1.359975, 1.399831, 47.653568], [1.359975, 1.402015, 7.959351], [1.359975, 1.402015, 15.918733], [4.16397, 1.401981, 7.959463], [4.16397, 1.401981, 15.918845], [1.36003, 4.119835, 47.653518], [1.36003, 4.122019, 7.959301], [1.36003, 4.122019, 15.918683], [4.164025, 4.121985, 7.959413], [4.164025, 4.121985, 15.918795], [5.52399, 5.523868, 1.989845], [5.52399, -0.000132, 9.949227], [5.52399, -0.000132, 17.908609], [2.761975, 2.762056, 1.989845], [2.761975, 2.762056, 9.949227], [2.761975, 2.762056, 17.908609], [1.359975, 1.402015, 3.979722], [1.359975, 1.402015, 11.939104], [1.359975, 1.402015, 19.898486], [4.16397, 1.401981, 3.97961], [4.16397, 1.401981, 11.938992], [4.16397, 1.401981, 19.898374], [1.36003, 4.122019, 3.979772], [1.36003, 4.122019, 11.939154], [1.36003, 4.122019, 19.898536], [4.164025, 4.121985, 3.97966], [4.164025, 4.121985, 11.939042], [4.164025, 4.121985, 19.898424], [1e-05, 0.000132, 5.969536], [1e-05, 0.000132, 13.928918], [2.762025, 2.761944, 5.969536], [2.762025, 2.761944, 13.928918], [2.762025, 2.761944, 21.8883], [0.0, 0.0, 0.0], [0.0, 0.0, 7.959382], [0.0, 0.0, 15.918764], [2.762, 2.762, 7.959382], [2.762, 2.762, 15.918764], [0.0, 0.0, 3.979691], [0.0, 0.0, 11.939073], [0.0, 0.0, 19.898455], [2.762, 2.762, 3.979691], [2.762, 2.762, 11.939073], [2.762, 2.762, 19.898455], [2.761997, -3e-05, 1.989845], [2.761997, -3e-05, 9.949227], [2.761997, -3e-05, 17.908609], [3.3e-05, 2.76202, 1.989845], [3.3e-05, 2.76202, 9.949227], [3.3e-05, 2.76202, 17.908609], [2.762003, 3e-05, 5.969536], [2.762003, 3e-05, 13.928918], [5.523967, 2.76198, 5.969536], [5.523967, 2.76198, 13.928918], [5.523967, 2.76198, 21.8883], [1.275947, 1.485885, 23.867638], [1.275947, 1.485213, 31.795422], [1.275947, 1.484541, 39.723206], [4.037947, 1.275778, 23.872855], [4.037947, 1.275106, 31.800639], [4.037947, 1.274434, 39.728424], [4.037947, 1.275946, 0.002609], [1.486053, 4.247885, 23.867638], [1.486053, 4.247213, 31.795422], [1.486053, 4.246541, 39.723206], [4.248053, 4.037778, 23.872855], [4.248053, 4.037106, 31.800639], [4.248053, 4.036434, 39.728424], [4.248053, 4.037946, 0.002609], [0.004009, -0.000336, 25.852192], [0.004009, -0.001008, 33.779976], [0.004009, -0.00168, 41.70776], [2.757991, 2.761664, 25.852192], [2.757991, 2.760992, 33.779976], [2.757991, 2.76032, 41.70776], [1.486053, 1.275442, 27.836747], [1.486053, 1.27477, 35.764532], [1.486053, 1.274098, 43.692316], [4.248053, 1.485549, 27.831529], [4.248053, 1.484877, 35.759313], [4.248053, 1.484205, 43.687097], [1.275947, 4.037442, 27.836747], [1.275947, 4.03677, 35.764532], [1.275947, 4.036098, 43.692316], [4.037947, 4.247549, 27.831529], [4.037947, 4.246877, 35.759313], [4.037947, 4.246205, 43.687097], [5.519991, 0.0, 21.8883], [5.519991, -0.000672, 29.816084], [5.519991, -0.001344, 37.743868], [5.519991, -0.002016, 45.671652], [2.766009, 2.761328, 29.816084], [2.766009, 2.760656, 37.743868], [2.766009, 2.759984, 45.671652], [0.0, -0.000168, 23.870246], [0.0, -0.00084, 31.79803], [0.0, -0.001512, 39.725814], [2.762, 2.761832, 23.870246], [2.762, 2.76116, 31.79803], [2.762, 2.760488, 39.725814], [2.762, 2.762, -0.0], [0.0, -0.000504, 27.834138], [0.0, -0.001176, 35.761922], [0.0, -0.001848, 43.689706], [2.762, 2.761496, 27.834138], [2.762, 2.760824, 35.761922], [2.762, 2.760152, 43.689706], [2.761705, -0.000336, 25.852192], [2.761705, -0.001008, 33.779976], [2.761705, -0.00168, 41.70776], [0.000295, 2.761664, 25.852192], [0.000295, 2.760992, 33.779976], [0.000295, 2.76032, 41.70776], [2.762295, 0.0, 21.8883], [2.762295, -0.000672, 29.816084], [2.762295, -0.001344, 37.743868], [2.762295, -0.002016, 45.671652], [5.523705, 2.761328, 29.816084], [5.523705, 2.760656, 37.743868], [5.523705, 2.759984, 45.671652]]}, "structure_after_relaxing_A": {"symbols": ["O", "O", "O", "O", "O", "O", "O", "O", "O", "O", "O", "O", "O", "O", "O", "O", "O", "O", "O", "O", "O", "O", "O", "O", "O", "O", "O", "O", "O", "O", "O", "O", "O", "Ti", "Ti", "Ti", "Ti", "Ti", "Ti", "Ti", "Ti", "Ti", "Ti", "Ti", "Ba", "Ba", "Ba", "Sr", "Sr", "Sr", "Ba", "Ba", "Sr", "Sr", "Sr", "O", "O", "O", "O", "O", "O", "O", "O", "O", "O", "O", "O", "O", "O", "O", "O", "O", "O", "O", "O", "O", "O", "O", "O", "O", "O", "O", "O", "O", "O", "O", "O", "O", "O", "O", "O", "O", "O", "O", "Ti", "Ti", "Ti", "Ti", "Ti", "Ti", "Ti", "Ti", "Ti", "Ti", "Ti", "Ti", "Ti", "Pb", "Pb", "Pb", "Pb", "Pb", "Pb", "Pb", "Pb", "Pb", "Pb", "Pb", "Pb", "Pb"], "cell": [[5.524, 0.0, 0.0], [0.0, 5.524, 0.0], [0.0, -0.002184, 47.653598]], "positions": [[1.353893, 1.396745, 47.668523], [1.359975, 1.402015, 7.959351], [1.358508, 1.40348, 15.922568], [4.16397, 1.401981, 7.959463], [4.162524, 1.400535, 15.922743], [1.376934, 4.130895, 47.665556], [1.36003, 4.122019, 7.959301], [1.361461, 4.123474, 15.922455], [4.164025, 4.121985, 7.959413], [4.165478, 4.12051, 15.922682], [5.523422, 5.523389, 1.991236], [5.52399, -0.000132, 9.949227], [5.524246, -8.8e-05, 17.914718], [2.761564, 2.76029, 1.991263], [2.761975, 2.762056, 9.949227], [2.761656, 2.762019, 17.914718], [1.360437, 1.400842, 3.981127], [1.359975, 1.402015, 11.939104], [1.375786, 1.386115, 19.912405], [4.165486, 1.403192, 3.981182], [4.16397, 1.401981, 11.938992], [4.178059, 1.416012, 19.906148], [1.358363, 4.120074, 3.98055], [1.36003, 4.122019, 11.939154], [1.345988, 4.107967, 19.907136], [4.162993, 4.122295, 3.980675], [4.164025, 4.121985, 11.939042], [4.148188, 4.137747, 19.911636], [-8.8e-05, -0.00039, 5.969838], [1e-05, 0.000132, 13.928918], [2.761876, 2.761877, 5.969841], [2.762025, 2.761944, 13.928918], [2.762991, 2.76172, 21.882712], [0.002412, 0.014573, 0.002212], [0.0, 0.0, 7.959382], [3.8e-05, 4e-06, 15.922907], [2.762, 2.762, 7.959382], [2.76198, 2.762002, 15.922916], [2e-06, 0.000871, 3.981073], [0.0, 0.0, 11.939073], [0.000186, 5e-06, 19.908443], [2.762149, 2.762498, 3.981063], [2.762, 2.762, 11.939073], [2.762295, 2.761984, 19.908545], [2.761896, 0.000718, 1.986722], [2.761997, -3e-05, 9.949227], [2.762056, -5e-06, 17.924203], [0.000608, 2.764536, 1.999595], [3.3e-05, 2.76202, 9.949227], [4.3e-05, 2.762008, 17.906035], [2.761948, -5.1e-05, 5.96973], [2.762003, 3e-05, 13.928918], [5.523997, 2.762143, 5.971179], [5.523967, 2.76198, 13.928918], [5.52422, 2.762011, 21.85876], [1.274902, 1.486726, 23.834581], [1.275947, 1.485213, 31.795422], [1.273032, 1.486594, 39.724936], [4.04931, 1.287193, 23.836466], [4.037947, 1.275106, 31.800639], [4.035327, 1.271417, 39.727312], [4.141821, 1.373853, 0.008925], [1.47439, 4.236301, 23.834347], [1.486053, 4.247213, 31.795422], [1.488246, 4.248293, 39.724297], [4.248781, 4.036886, 23.836234], [4.248053, 4.037106, 31.800639], [4.250511, 4.033149, 39.729055], [4.16807, 4.108613, 0.017402], [0.001814, -0.000507, 25.839796], [0.004009, -0.001008, 33.779976], [0.00168, -0.0018, 41.708256], [2.760088, 2.761727, 25.839663], [2.757991, 2.760992, 33.779976], [2.759625, 2.758514, 41.708254], [1.496822, 1.26469, 27.82422], [1.486053, 1.27477, 35.764532], [1.491287, 1.262351, 43.695083], [4.257252, 1.494856, 27.821173], [4.248053, 1.484877, 35.759313], [4.245174, 1.477278, 43.692703], [1.26676, 4.028311, 27.824578], [1.275947, 4.03677, 35.764532], [1.273864, 4.029912, 43.691277], [4.026979, 4.258495, 27.821067], [4.037947, 4.246877, 35.759313], [4.031574, 4.246099, 43.692947], [5.522787, -5.8e-05, 21.882788], [5.520851, -0.000641, 29.809976], [5.519991, -0.001344, 37.743868], [5.522523, -0.012312, 45.670078], [2.765181, 2.761272, 29.80998], [2.766009, 2.760656, 37.743868], [2.759304, 2.752447, 45.670092], [0.000344, -0.000187, 23.847232], [0.0, -0.00084, 31.79803], [-0.00017, -0.001476, 39.727157], [2.762187, 2.761769, 23.847321], [2.762, 2.76116, 31.79803], [2.762322, 2.760541, 39.727162], [2.765262, 2.775835, 0.002212], [-0.000111, -0.00058, 27.822789], [0.0, -0.001176, 35.761922], [0.00253, 0.008011, 43.693715], [2.762223, 2.761442, 27.822856], [2.762, 2.760824, 35.761922], [2.763468, 2.771007, 43.693704], [2.761855, -0.000332, 25.846576], [2.761705, -0.001008, 33.779976], [2.761886, -0.000781, 41.705168], [0.000334, 2.761673, 25.832385], [0.000295, 2.760992, 33.779976], [0.000464, 2.760486, 41.709868], [2.762396, -0.000104, 21.900651], [2.762105, -0.000614, 29.812434], [2.762295, -0.001344, 37.743868], [2.765255, 0.016398, 45.644971], [5.52382, 2.761371, 29.811121], [5.523705, 2.760656, 37.743868], [5.528807, 2.777806, 45.703341]]}}, "run_times": ["r²SCAN relaxation of a strained layer in the DFT code, 4 runs (20 atoms): 21 to 89 s each on 16 vCPUs (AMD EPYC, Intel Xeon).", "r²SCAN bands and permittivity of a strained layer in the DFT code, 2 runs (20 atoms): 145 to 157 s each on 16 vCPUs (Intel Xeon).", "r²SCAN, HSE06, dielectric-dependent hybrid and spin–orbit levels of a strained layer in the DFT code, 2 runs (20 atoms): 88 to 142 s each on 16 vCPUs (AMD EPYC).", "r²SCAN relaxation of the superlattice (120 atoms): 205 s on 16 vCPUs (Intel Xeon)."]}